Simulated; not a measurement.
{"material": "amorphous ZrSiO₄", "defect": "Ta in place of Zr", "method": "These results are calculated by density functional theory, in the hybrid HSE06 unless a key names another functional. The film is modelled by 6 periodic cells, with no surface, which were chosen from 8 for a low energy, a wide gap and few dangling bonds. First the learned potential PET-MAD-S 1.6 quenched them from the melt at about 70 K/ps, with springs to keep hot anions from pairing. r²SCAN then aged each by keeping whichever of over 100 local disturbances lowered it, and r²SCAN+rVV10 relaxed it to zero stress. Plain r²SCAN then relaxed its atoms once more. Each site is a random Zr atom of a cell. The film only relaxes about the defect, and isn't melted or annealed with it, so an impurity that was there during growth may be bonded otherwise. Our plane-wave PAW DFT code relaxed each charge at fixed volume and spin, first in r²SCAN (500 eV) from distorted starts and from the neighbouring charges' structures, and then in HSE06 (450 eV) from the best of those, at Γ. Spin–orbit coupling and zero-point motion are left out. Charged cells have Kumagai and Oba's correction, and vertical levels that of Gake et al., both in our own code, with the film's dielectric constants from perturbation theory in r²SCAN, at Γ in one to three of its cells.", "known_error": "In our tests, mostly on vacancies, H and main-group guests in oxides and nitrides, a site's thermodynamic level in HSE06 moved by 0.05 eV in VASP at the same structures (root mean square), by 0.2 in a cell four times as large, and by 0.2 with 60% more starts, which moved a mean of six sites by 0.1. Most hardly moved, and a few by 1 eV or more. Those starts moved HSE06's vertical levels by 0.4 eV, and formation energies in both HSE06 and r²SCAN by 0.2, apart from two sites in Si₃N₄. Where we compared them, HSE06's gaps of such cells lay from about 1.5 eV under measured ones (SiO₂ and AlN) to about 1 over (Nb₂O₅), so whether a level near an edge is in a real film's gap isn't settled.", "check_against_measurements": "In HSE06, eleven vertical levels in amorphous oxides were 0.9 eV from measured absorption, photoemission and detrapping energies (root mean square), which misses our bar of 0.6, though an absorption also has the attraction that these leave out. The error in a change was 1.2 eV, against 2.1 for predicting none. HSE06's thermodynamic levels in two silicate glasses failed against redox potentials in melts: under 80% of pairs were in order, and changes were worse than predicting none. A melt compensates each charge and these cells don't, and the errors follow the defect's charge, by about 1 eV for each unit.", "definitions": "A level is the Fermi level at which two relaxed charges are equal in energy, whatever barrier lies between them. A vertical level keeps the atoms of its first charge, and has no attraction between electron and hole. Each method's edges are its own highest filled and lowest empty levels of the same cell with nothing added. They can be tail states, and they and the film's own traps can lie on the miscoordinated atoms that a fast quench leaves. U is the level at which a charge gains an electron less that at which it loses one. It is given only at sites where every carrier is on or beside the defect, and the spin on the Ta changes in both steps with no bond between anions made or broken, so its mean needn't be the difference of the mean levels. A carrier counts as spread if under about half of it lies in a sphere of 15 atoms' volume. So small a cell can't hold a shallow, hydrogen-like state. A state with no unpaired electron is spin-restricted. Each method has its own state of each charge, which is the lowest that it found, except that one with a spread carrier has to be 0.7 eV lower to count, and one with a carrier trapped elsewhere 0.5 eV. Charges that weren't tried can be lower, as the film itself can trap further carriers. A bond is any contact within 0.45 Å of the covalent radii's sum that no third atom bridges at over 80°. Formation energies have the Fermi level at the method's own valence edge, and exchange atoms with bcc Ta and ω-Zr. They leave out what the glass itself gained, where undoing the defect shows a gain. If the Ta held all the change, its formal valence would be the charge plus 4. An atom's spin or share is that in its Voronoi cell.", "charges_tried": ["+1", "0", "−1"], "site": "2 of 6", "place_angstrom": [5.68, 9.64, 5.95], "bonds_of_the_Zr_that_was_there_in_r2scan": "O at 2.11, O at 2.11, O at 2.12, O at 2.14, O at 2.16, O at 2.24, O at 2.27 Å", "the_host_cells_atoms_by_number_of_bonds_in_r2scan": {"O": {"2": 32, "3": 39, "4": 1}, "Si": {"4": 18}, "Zr": {"5": 3, "6": 7, "7": 8}}, "structure_before_relaxing_made_from_the_r2scan_host": {"lattice_angstrom": [[11.028, 0.114, 0.381], [0.112, 11.26, 0.017], [0.367, 0.01, 11.612]], "positions_angstrom": {"O1": [5.9, 6.84, 2.68], "O2": [11.51, 11.15, 10.94], "O3": [-0.08, 6.08, 7.48], "O4": [7.45, 10.49, 5.19], "O5": [1.99, 9.55, 8.91], "O6": [4.42, 2.88, 4.65], "O7": [8.17, 1.47, 6.29], "O8": [6.18, 8.03, 11.2], "O9": [11.1, 9.07, 1.96], "O10": [3.85, 5.33, 5.72], "O11": [1.14, 10.84, 6.61], "O12": [5.14, 4.31, 2.47], "O13": [6.89, -0.25, 10.3], "O14": [5.23, 5.64, 10.82], "O15": [6.33, 10.91, 7.71], "O16": [4.76, 4.67, 8.41], "O17": [9.39, 10.22, 3.48], "O18": [1.28, 6.15, 5.4], "O19": [2.7, 10.31, 11.41], "O20": [9.18, 3.65, 7.45], "O21": [5.06, 1.32, 9.52], "O22": [7.92, 8.37, 1.56], "O23": [2.5, 5.04, 3.43], "O24": [4.96, 10.0, 1.11], "O25": [2.21, 4.19, 0.99], "O26": [0.69, 2.37, -0.25], "O27": [0.73, 9.95, 4.07], "O28": [0.64, 6.53, 1.48], "O29": [8.57, 1.56, 2.5], "O30": [10.12, 5.06, 4.32], "O31": [0.73, 7.97, 10.87], "O32": [3.21, 3.15, 10.12], "O33": [4.71, 0.4, 5.49], "O34": [3.58, 7.67, 10.35], "O35": [8.69, 6.06, 6.06], "O36": [5.48, 9.4, 3.85], "O37": [2.67, 9.38, 2.21], "O38": [9.8, 10.63, 6.08], "O39": [6.49, 1.42, 3.72], "O40": [2.38, 7.22, 7.5], "O41": [5.49, 8.11, 7.44], "O42": [6.31, 1.74, 0.93], "O43": [1.35, 2.84, 3.07], "O44": [0.28, 8.41, 6.22], "O45": [6.96, 8.01, 5.37], "O46": [8.93, 7.3, 3.62], "O47": [3.3, 7.43, 4.28], "O48": [8.22, 8.9, 7.86], "O49": [6.65, 3.68, 10.05], "O50": [3.56, 2.24, 7.54], "O51": [9.72, -0.35, 8.96], "O52": [9.34, 9.4, 11.16], "O53": [7.37, 5.11, 3.98], "O54": [0.77, 3.35, 5.64], "O55": [2.47, 0.75, 9.19], "O56": [6.58, 3.38, 6.86], "O57": [9.16, 0.73, 11.39], "O58": [6.99, 6.0, 8.78], "O59": [2.14, 1.23, 4.93], "O60": [10.07, 3.92, 1.77], "O61": [9.07, 3.21, 11.47], "O62": [11.26, 11.65, 2.22], "O63": [9.76, 5.94, 11.79], "O64": [7.19, 10.71, 2.08], "O65": [4.05, 1.13, 2.92], "O66": [3.71, 9.79, 6.68], "O67": [3.67, 7.16, 1.07], "O68": [7.88, 1.68, 8.68], "O69": [7.44, 4.88, 1.45], "O70": [4.62, 10.0, 9.46], "O71": [3.1, 1.89, 0.81], "O72": [10.48, 1.61, 4.68], "Si73": [2.78, 5.98, 4.74], "Si74": [9.98, 10.76, 10.54], "Si75": [8.7, 5.94, 4.43], "Si76": [4.84, 7.13, 11.24], "Si77": [7.92, 2.66, 7.37], "Si78": [7.03, 1.06, 2.18], "Si79": [4.93, 1.39, 4.27], "Si80": [2.52, 2.94, 11.58], "Si81": [6.42, 5.31, 2.64], "Si82": [0.9, 2.18, 4.51], "Si83": [8.86, 4.54, 0.78], "Si84": [5.93, 5.01, 9.49], "Si85": [1.97, 10.68, 10.0], "Si86": [0.98, 7.07, 6.77], "Si87": [5.77, 11.04, 9.24], "Si88": [3.6, 1.94, 9.15], "Si89": [0.27, 9.91, 5.64], "Si90": [10.96, 10.26, 3.03], "Zr91": [4.66, 3.81, 6.65], "Zr92": [7.49, 2.06, 10.69], "Zr93": [2.79, 0.36, 6.58], "Zr94": [4.33, 8.17, 2.81], "Zr95": [1.81, 8.16, 0.52], "Zr96": [3.41, 11.06, 1.43], "Zr97": [10.44, 4.83, 6.52], "Zr98": [10.13, 1.74, 1.04], "Zr99": [8.72, 0.71, 4.54], "Zr100": [6.85, 9.54, 0.31], "Zr101": [3.47, 3.27, 2.59], "Zr102": [7.64, 8.94, 3.62], "Zr103": [0.59, 4.82, 2.38], "Zr104": [3.64, 8.48, 8.39], "Zr105": [9.83, 7.77, 0.8], "Zr106": [8.45, 10.87, 7.6], "Zr107": [7.38, 7.28, 7.28], "Ta108": [5.68, 9.64, 5.95]}}, "gap_in_hse06_ev": 5.5, "gap_in_r2scan_ev": 4.24, "levels": [{"charges": "+1/0", "above_valence_edge_in_hse06_ev": 4.38, "below_conduction_edge_in_hse06_ev": 1.11, "above_valence_edge_in_r2scan_ev": 3.62}, {"charges": "0/−1", "above_valence_edge_in_hse06_ev": 4.83, "below_conduction_edge_in_hse06_ev": 0.67, "above_valence_edge_in_r2scan_ev": 4.04}], "vertical_levels": [{"from_charge": "+1", "to_charge": "0", "above_valence_edge_in_hse06_ev": 5.3, "below_conduction_edge_in_hse06_ev": 0.19}, {"from_charge": "0", "to_charge": "+1", "above_valence_edge_in_hse06_ev": 3.3, "below_conduction_edge_in_hse06_ev": 2.2}, {"from_charge": "−1", "to_charge": "0", "above_valence_edge_in_hse06_ev": 3.45, "below_conduction_edge_in_hse06_ev": 2.05}], "u_by_charge_in_hse06_ev": {"0": 0.45}, "states_in_hse06": [{"charge": "+1", "unpaired_electrons": 0, "lowest_of_the_charges_tried_at_fermi_levels": "below 4.38 eV", "formation_energy_in_r2scan_ev": -0.58, "correction_included_in_hse06_ev": 0.15, "bonds_of_the_added_Ta": "O at 1.99, O at 1.99, O at 2.01, O at 2.02, O at 2.04, O at 2.19, O at 2.20 Å", "unpaired_electrons_tried_in_either_method": [0], "starts": {"HSE06": 1, "r²SCAN": 6}, "largest_force_ev_per_angstrom": 0.014, "relaxed_positions_of_atoms_that_moved_over_0.15_angstrom": {"O36": [5.4, 9.41, 4.02], "O41": [5.54, 8.23, 7.38]}}, {"charge": "0", "unpaired_electrons": 1, "carriers": "on or beside the defect", "lowest_of_the_charges_tried_at_fermi_levels": "above 4.38 eV and below 4.83 eV", "formation_energy_in_r2scan_ev": 3.04, "bonds_of_the_added_Ta": "O at 2.05, O at 2.05, O at 2.07, O at 2.09, O at 2.12, O at 2.20, O at 2.23 Å", "atoms_with_most_spin": [{"atom": "Ta108", "spin": 0.64}], "unpaired_electrons_tried_in_either_method": [1], "starts": {"HSE06": 1, "r²SCAN": 9}, "largest_force_ev_per_angstrom": 0.041, "relaxed_positions_of_atoms_that_moved_over_0.15_angstrom": {"O48": [8.32, 8.88, 7.97]}}, {"charge": "−1", "unpaired_electrons": 0, "carriers": "on or beside the defect", "lowest_of_the_charges_tried_at_fermi_levels": "above 4.83 eV", "formation_energy_in_r2scan_ev": 7.07, "correction_included_in_hse06_ev": 0.13, "bonds_of_the_added_Ta": "O at 2.03, O at 2.06, O at 2.07, O at 2.11, O at 2.16, O at 2.24, O at 2.32 Å", "other_minima": [{"uncorrected_energy_over_this_in_hse06_ev": -0.18, "unpaired_electrons": 0, "carriers": "some trapped elsewhere in the film"}, {"uncorrected_energy_over_this_in_hse06_ev": 0.06, "unpaired_electrons": 2, "carriers": "some trapped elsewhere in the film"}], "unpaired_electrons_tried_in_either_method": [0, 2], "starts": {"HSE06": 3, "r²SCAN": 16}, "largest_force_ev_per_angstrom": 0.03, "relaxed_positions_of_atoms_that_moved_over_0.15_angstrom": {"O2": [11.39, 11.17, 10.66], "O7": [8.25, 1.3, 6.44], "O10": [4.02, 5.31, 5.68], "O11": [1.2, 10.73, 6.49], "O13": [6.77, -0.09, 10.44], "O14": [4.99, 5.8, 10.58], "O16": [4.88, 4.35, 8.42], "O18": [1.43, 6.04, 5.45], "O19": [2.61, 10.52, 11.35], "O20": [9.22, 3.6, 7.29], "O28": [0.83, 6.51, 1.53], "O34": [3.5, 7.87, 10.46], "O38": [9.86, 10.47, 5.98], "O44": [0.41, 8.3, 6.1], "O48": [8.68, 8.52, 8.02], "O49": [6.56, 3.87, 10.45], "O51": [9.25, -0.19, 8.91], "O52": [9.24, 9.5, 11.08], "O55": [2.42, 0.78, 9.03], "O56": [6.67, 3.32, 6.56], "O68": [7.67, 2.12, 8.8], "Si74": [9.81, 10.89, 10.42], "Si89": [0.34, 9.8, 5.53], "Zr91": [4.77, 3.73, 6.56], "Zr92": [7.45, 2.2, 10.75], "Zr105": [9.73, 7.93, 0.61], "Zr106": [8.33, 10.34, 7.34], "Ta108": [5.79, 9.54, 6.08]}}]}